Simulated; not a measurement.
{"formula": "Ca2MgPt3", "space_group": "R-3m", "property": "electric field gradients and quadrupole couplings", "method": {"name": "r²SCAN", "program": "dft", "known_error": "These runs use's own PAW data, which differ from the ground state's."}, "notes": ["The gradients are for atoms at rest. Vzz is the tensor's principal value of largest size. A coupling is the size of eQVzz/h, for the isotope's tabulated quadrupole moment Q (Stone, IAEA, INDC(NDS)-0833, 2021).", "Spin–orbit coupling is left out, which can move the gradients at and beside Pt. In our tests it moved some heavy elements' by next to nothing, and Bi's in Bi₂Se₃ by over half.", "We haven't compared a gradient at Pt with measurement, so the known error doesn't cover it."], "caution": "Some of these results are doubtful; see the notes after them.", "structure": {"cell": {"a": 5.635, "c": 12.504}, "sites": [["Ca", "6c", 0, 0, 0.3756], ["Mg", "3a", 0, 0, 0], ["Pt", "9d", 0.5, 0, 0.5]], "relaxed_in": "r²SCAN", "starting_structure": "a calculated one from the Alexandria database"}, "values": {"sites": {"Ca": {"Vzz_1e21_V_per_m2": -0.07, "asymmetry": 0.0, "isotope": "43Ca", "quadrupole_coupling_size_MHz": 0.071, "highest_NQR_line_MHz": 0.015}, "Mg": {"Vzz_1e21_V_per_m2": -2.61, "asymmetry": 0.0, "isotope": "25Mg", "quadrupole_coupling_size_MHz": 12.6, "highest_NQR_line_MHz": 3.77}, "Pt": {"Vzz_1e21_V_per_m2": 31.9, "asymmetry": 0.93, "Vzz_axis": "along c"}}}, "ground_state": {"method": "r²SCAN", "program": "dft", "energy_above_hull_meV_per_atom": 0, "magnetic_order": "none"}, "notes_on_the_results": {"notes": ["By Löwdin's projections in the DFT code, Pt's d orbitals hold 9.19 electrons, and dxy + dx²−y² − (dxz + dyz)/2 − dz² is −0.11, with z along the axis of Vzz. These counts move charge from anions to cations, so they compare only between sites with like neighbours, and to about 0.03 electron. A positive imbalance makes Vzz more positive, but uneven p orbitals, which aren't counted, often outweigh it.", "The gradient at Pt is what is left of large parts that cancel.", "At Ca and Mg, a coarser mesh of k-points may change the gradient by up to a quarter, or by 0.04 × 10²¹ V/m² where it is small.", "Where the asymmetry is near 1, Vzz's sign and axis say little."]}, "run_times": {"this_property": ["r²SCAN single point with electric field gradients (6 atoms, 16×16×16 k-mesh): 2.8 min on 4 vCPUs (Intel Xeon).", "r²SCAN single point with electric field gradients on a coarser k-mesh as a check (6 atoms, 12×12×12 k-mesh): 16 s on 4 vCPUs (AMD EPYC).", "r²SCAN single point (6 atoms, 784 k-points): 18 s on 4 vCPUs (AMD EPYC).", "Together these used 13 vCPU-minutes."]}}